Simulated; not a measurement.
{"formula": "CdCr2S4", "space_group": "Fd-3m", "property": "the electronic and static permittivities, Born charges and optical vibrations at Γ", "method": {"name": "the dielectric response, starting from the crystal as relaxed in r²SCAN0", "program": "our DFT code", "run_in": "r²SCAN, with HSE06's ε∞", "as_run": ["A magnet's response isn't set up here in r²SCAN0, so the crystal was relaxed again in r²SCAN. Its cell is then 0.3% larger, and its gap on the k-mesh is 1.31 eV."], "in_general": "Perturbation theory gives the electronic permittivity and, except in most magnets, the Born charges. Where it can't take the ground state's functional, another stands in. Harmonic vibrations give the ions' part. Against measurements, r²SCAN's electronic permittivity was typically 5% off (HSE06's 2%), at worst 31% high or 66% low, and the top frequency 3%. Across 120 crystals, r²SCAN's static permittivity was typically 4% off below 20, and 21% above. Our DFT code gives the electrons' response and force constants. A repeat uses VASP. Our own scripts take slopes where runs give only forces or Berry phases, impose symmetry and sum rules, find the modes, and apply Gonze and Lee's formulas.", "caveats": ["Our DFT code calculated the vibrations at Γ and the Born charges in r²SCAN, from the forces and the Berry phases with atoms moved, for the relaxed crystal, in its magnetic order. Perturbation theory here doesn't take that functional with spin, so the electronic permittivity is HSE06's, on the same structure. In our tests HSE06's electronic permittivity was 5% below the measured one in MnO, and 7 to 25% below PBEsol+U's in four oxides."]}, "notes": ["A magnet's response isn't set up here in r²SCAN0, so the crystal was relaxed again in r²SCAN. Its cell is then 0.3% larger, and its gap on the k-mesh is 1.31 eV.", "Our DFT code calculated the vibrations at Γ and the Born charges in r²SCAN, from the forces and the Berry phases with atoms moved, for the relaxed crystal, in its magnetic order. Perturbation theory here doesn't take that functional with spin, so the electronic permittivity is HSE06's, on the same structure. In our tests HSE06's electronic permittivity was 5% below the measured one in MnO, and 7 to 25% below PBEsol+U's in four oxides."], "values": {"electronic_permittivity": "7.31 (in HSE06, on the structure from r²SCAN)", "static_permittivity": 10.3, "refractive_index": "2.704 (in HSE06, on the structure from r²SCAN)", "birefringence": "0 (in HSE06, on the structure from r²SCAN)", "lowest_optical_vibration_at_Γ_in_cm⁻¹": "96 (in r²SCAN)", "highest_vibration_at_Γ_without_the_longitudinal_shift_in_cm⁻¹": "387 (in r²SCAN)", "highest_vibration_at_Γ_with_the_longitudinal_shift_in_cm⁻¹": 387}, "structure": {"origin_choice": 2, "cell": {"a": 10.272}, "sites": [["Cd", "8a", 0.125, 0.125, 0.125], ["Cr", "16d", 0.5, 0.5, 0.5], ["S", "32e", 0.2649, 0.2649, 0.2649]], "relaxed_in": "r²SCAN0", "starting_structure": "a measured one from the Crystallography Open Database"}, "notes_on_the_results": {"notes": ["Electronic permittivity ε∞, with the ions held: 7.31. Well below the gap and above the vibrations, the mean gives a refractive index of 2.704.", "Born charges in e, as means over directions: Cd +2.29, Cr +2.28 (principal values +1.49, +1.49 and +3.88), S −1.72.", "Static permittivity, with the ions free and the cell held: 10.3. Of the 3.01 that the ions add to the mean, 1.77 comes from the vibration at 312 cm⁻¹ (kinetic energy 51% Cr and 49% S), 0.66 from that at 103 cm⁻¹ (53% Cd, 24% S and 23% Cr) and 0.36 from that at 367 cm⁻¹ (66% S and 33% Cr). The polar vibrations' mean frequency, weighted by what each adds and taken over inverse squares, is 185 cm⁻¹.", "Optical vibrations at Γ, without the longitudinal shift, in cm⁻¹: 96 (×3), 103* (×3), 131 (×3), 207 (×2), 231 (×3), 246* (×3), 251 (×2), 274 (×3), 292 (×2), 294 (×3), 304, 312* (×3), 340 (×3), 367* (×3), 376, 387. Those marked * are infrared-active. The lowest one's kinetic energy is 92% Cd, and the highest one's 100% S. With the field that a long polar wave brings, the polar vibrations reach 384 cm⁻¹ at most, so the highest frequency is still the 387 of one that isn't polar.", "For comparison, the crystal was relaxed again and calculated wholly in PBEsol, with a U of 2.8 eV on Cr. Its volume there is 1.6% smaller. That gives a mean electronic permittivity of 9.35 and a static one of 11.6, with the lowest vibration at 95 cm⁻¹."]}, "run_times": {"this_calculation": ["Our DFT code, r²SCAN single point, 2 runs (14 atoms, spin-polarised): 18 s (4×4×4 k-mesh) and 27 s (5×5×5 k-mesh) on 4 vCPUs (Intel Xeon).", "Our DFT code, r²SCAN relaxation (14 atoms, 4×4×4 k-mesh, spin-polarised, 4 steps): 15 s on 16 vCPUs (Intel Xeon).", "Our DFT code, r²SCAN single point with band energies (14 atoms, 5×5×5 k-mesh, bands at 22 k-points, spin-polarised): 19 s on 16 vCPUs (AMD EPYC).", "Our DFT code, r²SCAN single point with band energies (14 atoms, 5×5×5 k-mesh, bands at 9 k-points, spin-polarised): 38 s on 4 vCPUs (Intel Xeon).", "Our DFT code, r²SCAN finite-difference Γ-point phonons with their ground state (14 atoms, 5×5×5 k-mesh, spin-polarised): 71 s on 16 vCPUs (Intel Xeon).", "Our DFT code, r²SCAN single point with Berry-phase polarisation, 2 runs (14 atoms, 5×5×5 k-mesh, spin-polarised): 57 s to 1.9 min each on 4 vCPUs (Intel Xeon).", "Our DFT code, r²SCAN single point with Berry-phase polarisation, 3 runs (14 atoms, 5×5×5 k-mesh, spin-polarised): 52 to 95 s each on 16 vCPUs, summing to 3.9 min.", "Our DFT code, HSE06 single point (14 atoms, 3×3×3 k-mesh, spin-polarised): 44 s on 16 vCPUs (Intel Xeon).", "Our DFT code, HSE06 DFPT permittivity and Born charges with their ground state (14 atoms, 3×3×3 k-mesh, 6×6×6 k-mesh for the field's response in a reduced basis, 2×2×2 k-mesh for the exact exchange in that response, spin-polarised): 16 min on 32 vCPUs (AMD EPYC).", "Our DFT code, PBEsol+U single point, 2 runs (14 atoms, spin-polarised): 14 s (4×4×4 k-mesh) and 29 s (5×5×5 k-mesh) on 4 vCPUs (Intel Xeon).", "Our DFT code, PBEsol+U relaxation (14 atoms, 4×4×4 k-mesh, spin-polarised, 4 steps): 45 s on 4 vCPUs (Intel Xeon).", "Our DFT code, PBEsol+U single point with band energies, 3 runs (14 atoms, 5×5×5 k-mesh, spin-polarised): from 19 s (bands at 6 k-points) to 35 s (bands at 21 k-points) on 4 vCPUs (Intel Xeon), summing to 80 s.", "Our DFT code, PBEsol+U DFPT Γ-point phonons, permittivity and Born charges with their ground state (14 atoms, 5×5×5 k-mesh, 8×8×8 k-mesh for the field's response in a reduced basis, spin-polarised): 6.7 min on 16 vCPUs (Intel Xeon).", "Together these used 13 vCPU-hours."]}}